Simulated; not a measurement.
{"formula": "CdS", "space_group": "R3m", "property": "relaxed structure and formation energy", "method": {"name": "r²SCAN+rVV10", "program": "dft", "known_error": "On compounds with a large volume per atom in our tests, it missed measured formation enthalpies by 0.06 eV per atom and volumes by 1.7% on average. Its competing phases and elements may have used any of our builds. Put on one zero, their energies agreed within 0.13 meV per atom in nine of ten, but about one magnetic run in fifty ended in another state."}, "notes": ["A learned potential took the relaxation's first steps, and DFT finished it. No distortion of lower symmetry was looked for, except any that an order of spins or orbitals brings, so the crystal may be unstable against one.", "The hull is built from a list of measured and predicted phases of these elements, in the same method. Most of those were relaxed by a learned potential and then loosely by DFT, which in a few left the potential's cell as it was.", "A label such as Cd1 counts that element's sites, in the structure's order.", "The formation energy is relative to hcp Cd and orthorhombic S₈.", "The gap in r²SCAN+rVV10 is typically 20 to 30% too narrow, by our tests."], "structure": {"cell": {"a": 4.139, "c": 60.745}, "sites": [["Cd", "3a", 0, 0, 0], ["Cd", "3a", 0, 0, 0.1111], ["Cd", "3a", 0, 0, 0.2222], ["Cd", "3a", 0, 0, 0.3889], ["Cd", "3a", 0, 0, 0.6111], ["Cd", "3a", 0, 0, 0.8334], ["S", "3a", 0, 0, 0.0417], ["S", "3a", 0, 0, 0.1528], ["S", "3a", 0, 0, 0.2639], ["S", "3a", 0, 0, 0.4307], ["S", "3a", 0, 0, 0.6528], ["S", "3a", 0, 0, 0.8751]], "relaxed_in": "r²SCAN+rVV10", "before_relaxation": {"source": "a calculated one from the Alexandria database", "space_group": "R3m", "cell": {"a": 4.192, "c": 61.571}, "sites": [["Cd", "3a", 0, 0, 0], ["Cd", "3a", 0, 0, 0.1111], ["Cd", "3a", 0, 0, 0.2222], ["Cd", "3a", 0, 0, 0.3889], ["Cd", "3a", 0, 0, 0.6111], ["Cd", "3a", 0, 0, 0.8334], ["S", "3a", 0, 0, 0.0417], ["S", "3a", 0, 0, 0.1528], ["S", "3a", 0, 0, 0.2639], ["S", "3a", 0, 0, 0.4306], ["S", "3a", 0, 0, 0.6528], ["S", "3a", 0, 0, 0.8751]]}}, "values": {"formation_energy_eV_per_atom": -0.784, "energy_above_hull_meV_per_atom": 0, "cohesive_energy_eV_per_atom": 2.99, "band_gap_eV": 1.54, "gap_is_direct": true, "least_direct_gap_eV": 1.54, "density_g_per_cm3": 4.79, "volume_Å3_per_atom": 25.03, "magnetic_order": "none", "dimensions_of_bonding": 3, "is_polar": true, "nearest_neighbours_Å": {"Cd–S": 2.53}, "neighbours": {"Cd1, Cd2, Cd3, Cd4, Cd5 and Cd6": "4 S at 2.53 Å [CdS₄ tetrahedron]", "S1, S2, S3, S4, S5 and S6": "4 Cd at 2.53 Å"}, "lowest_mixture_of_other_formulas": [{"formula": "CdS2", "space_group": "Pa-3", "share_of_atoms": 0.5, "formation_energy_eV_per_atom": -0.504, "structure_is_from": "the Materials Project"}, {"formula": "Cd2S", "space_group": "P3m1", "share_of_atoms": 0.5, "formation_energy_eV_per_atom": -0.277, "structure_is_from": "the Materials Project"}], "energy_above_that_mixture_meV_per_atom": -394}, "measured": ["Measured on CdS (wurtzite, zincblende): band gap 2.42 eV (300 K, direct).", "Measured on CdS (wurtzite, P63mc): band gap 2.42 eV (at Γ).", "Measured on CdS (P63mc): band gap 2.5 eV (298 K).", "Measured on CdS (greenockite, P63mc): band gap 2.4 eV.", "Measured on CdS (P63mc): cohesive energy 132 kcal/mol.", "Measured on CdS (P63mc): cohesive energy 131.6 kcal/mol, or 2.853 eV per atom.", "Measured on CdS (P63mc): cohesive energy 131.6 kcal/mol.", "Measured on CdS (greenockite, hexagonal, P63mc): density 4.82 g/cm³.", "Measured on CdS (P63mc): density 4.8 g/cm³ (Ag-activated scintillator).", "Measured on CdS (greenockite, P63mc): density 4.8 g/cm³ (specific gravity of mineral).", "Measured on CdS (hexagonal, P63mc): formation enthalpy -161.9 kJ/mol, or -0.839 eV/atom.", "Measured on CdS (α, wurtzite, P63mc): formation enthalpy -34.5 kcal/mol (298 K).", "Measured on CdS (α, wurtzite, P63mc): formation enthalpy -0.748 eV/atom (298 K).", "Measured on CdS (F-43m): volume 24.81 Å³/atom (diffraction)."], "notes_on_the_results": {"notes": ["Through its 4 S, each Cd shares corners with 12 Cd (Cd–S–Cd 109 to 110°).", "Another structure of this formula, a measured one (COD 1011054) in space group P6_3mc, lies 2 meV per atom below the crystal, which counts as a tie, and has nearly the same volume.", "No moments survive from a start with parallel spins.", "The band gap is direct, at Γ."]}, "run_times": {"relaxation_and_ground_state": ["The learned potential PET-MAD, first guess at the structure, which DFT may not use (12 atoms): 9 s on 4 vCPUs (Intel Xeon).", "r²SCAN+rVV10 single point, 2 runs (12 atoms): 21 s (49 k-points, spin-polarised) and 21 s (169 k-points) on 4 vCPUs (AMD EPYC).", "r²SCAN+rVV10 relaxation (12 atoms, 49 k-points, 5 steps): 10 s on 16 vCPUs (AMD EPYC).", "r²SCAN+rVV10 single point with band energies, 2 runs (12 atoms, 49 k-points): 15 s (bands at 3 k-points) and 18 s (bands at 28 k-points) on 4 vCPUs (AMD EPYC).", "Together these used 8.3 vCPU-minutes."]}}